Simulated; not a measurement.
{"formula": "CaGa2As2", "space_group": "P6_3/mmc", "property": "self-trapping of a carrier as a small polaron", "of": {"carrier": "electron"}, "method": {"name": "r²SCAN supercell at one k-point, searched from several distortions in PBEsol, with the carrier's self-interaction avoided by taking its energy from an orbital of the distorted, neutral cell and its forces from a run with a twentieth of it", "program": "VASP 6.6.1, with our DFT code for the permittivities", "known_error": "In 34 cases in oxides and halides, of which only three were free holes, it agreed with measurement on whether a carrier traps itself."}, "notes": ["A starting distortion around a single atom was calculated for Ga and Ca, and for no other element."], "caution": "The crystal's structure or ground state is in some doubt; see the notes after the results.", "values": {"trapping_energy_eV": 0.0}, "structure": {"cell": {"a": 3.975, "c": 16.729}, "sites": [["Ca", "2a", 0, 0, 0], ["Ga", "4f", "1/3", "2/3", 0.1769], ["As", "4f", "1/3", "2/3", 0.6153]], "relaxed_in": "r²SCAN", "starting_structure": "a guess, made by putting other elements into another crystal's structure, and relaxing or resizing it with learned potentials"}, "ground_state": {"method": "r²SCAN", "program": "our DFT code", "energy_above_hull_meV_per_atom": 0, "magnetic_order": "none"}, "notes_on_the_results": {"notes": ["The supercell has 70 atoms, and its images lie 10.5 Å apart. In that cell, at one mean-value k-point, away from Γ, VASP relaxed three starting distortions with PBEsol, in which none bound the electron, and then the likeliest of them with r²SCAN. In r²SCAN, at that k-point, the undistorted cell's lowest empty orbital is 41% on Ga, 30% on As and 29% on Ca, counting only what lies within spheres about the atoms, which would miss much of it if it is s-like.", "No self-trapped electron was found. From the likeliest starting structure it spread too far to count as localised in both functionals, even when the forces that it exerts on the atoms were artificially increased. So the trapping energy is given as 0. A large polaron, wider than the cell, isn't ruled out.", "The remaining notes are on the crystal's structure and ground state.", "In r²SCAN, a gap as narrow as this crystal's is often half the real one, or less."]}, "run_times": {"this_property": ["Our DFT code, r²SCAN single point (10 atoms, 72 k-points): 11 s on 4 vCPUs (Intel Xeon).", "Our DFT code, r²SCAN DFPT permittivity and Born charges with their ground state (10 atoms, 72 k-points): 87 s on 16 vCPUs (AMD EPYC).", "Our DFT code, r²SCAN DFPT Γ-point phonons with their ground state (10 atoms, 72 k-points): 12 min on 16 vCPUs (Intel Xeon)."]}}